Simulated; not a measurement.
{"formula": "Sc2O2S", "space_group": "P6_3/mmc", "property": "point defect", "of": {"defect": "interstitial H"}, "method": {"name": "r²SCAN supercell at one k-point, searched from several starting structures in PBEsol, corrected for its size, and set against HSE06's band edges", "program": "VASP 6.6.1, with our DFT code for the band edges and the permittivity, and pydefect 0.10.1 for the correction", "known_error": "Hydrogen's levels were 0.07 eV from measured ones on average in eight semiconductors, though in wide gaps it came out deep where a shallow state is also seen; formation energies were 0.5 eV off for Schottky and Frenkel pairs, nearly all in halides, and a like calculation of neutral oxygen vacancies was 0.8 eV off."}, "notes": ["Charges from +1 to −1 were calculated, in a supercell of 90 atoms whose images lie 10.6 Å apart. There, at one mean-value k-point, away from Γ, VASP relaxed eleven defect structures with PBEsol, and then, with r²SCAN, the best at each charge that the defect held. A relaxation stops, often at its first step in the second functional, once it is predicted to gain under 4 meV more in the first or 8 meV in the second, and that gain is counted. One that runs out of steps may have up to 50 meV left. The size correction (after Kumagai and Oba) uses a static permittivity of 15.2 to 19.6 by axis.", "H₂ is taken as no richer than at 1000 K and 1 bar, and all else is at 0 K. Steam and hydrogen's other gaseous compounds are counted only as solids at 0 K, so in a crystal that hydrogen reduces easily the true formation energy is higher.", "Only its likeliest places were calculated, so a lower one may have been missed. Only the nearest neighbours are listed, so longer bonds may be left out. HSE06 often makes so wide a gap too narrow, by a few tenths of an eV or, in the widest, by over 2 eV, so levels may lie further from one edge or both than is given, and one just inside the true gap may be missed. The edges' error also passes into the formation energies of charged states, and of those with a shallow or localised carrier.", "The remaining notes are on the crystal's structure and ground state.", "The gap in r²SCAN is typically 20 to 30% too narrow, by our tests."], "caution": "Some of these results are doubtful; see the notes after them.", "structure": {"cell": {"a": 3.528, "c": 12.543}, "sites": [["Sc", "4f", "1/3", "2/3", 0.1065], ["O", "4f", "1/3", "2/3", 0.5652], ["S", "2b", 0, 0, 0.25]], "relaxed_in": "r²SCAN", "starting_structure": "a measured one from the Crystallography Open Database"}, "values": {"host_band_gap_eV": 3.18, "stable_charges": [1, -1], "transition_levels": [{"charges": "+1/-1", "above_valence_band_eV": 1.69, "below_conduction_band_eV": 1.5}], "formation_energy_with_fermi_level_at_valence_band_top_eV": {"+1": 0.34, "-1": 3.72}, "formation_energy_with_fermi_level_in_mid_gap_eV": 1.94, "growth_for_these_energies": {"favours_the_defect": "most", "chemical_potentials_from_elements_at_0_K_eV": {"H": -0.71}, "in_equilibrium_with": ["H₂ gas at 1000 K and 1 bar"]}}, "ground_state": {"method": "r²SCAN", "program": "our DFT code", "energy_above_hull_meV_per_atom": 0, "magnetic_order": "none"}, "notes_on_the_results": {"notes": ["Aligned by the mean electrostatic potential, HSE06's valence-band top lies 0.35 eV below r²SCAN's, and its conduction-band bottom 0.47 eV above r²SCAN's, whose gap is 2.36 eV with the supercell's settings. Unless it is said below, a deep level stays put while those edges move, so its depth changes by that edge's shift.", "The level (+1/−1) takes more than one electron at once (negative U), and there the charge 0 lies 1.28 eV higher with its electron self-trapped (and its self-interaction taken out).", "At a charge of +1, it has 1 O at 0.99 Å. At a charge of −1, it has 3 Sc at 2.03 Å and 3 O at 2.21 Å.", "These further numbers aren't settled. The distortion that traps the electron costs 0.47 eV, so that its light would peak at 2.50 eV.", "With the Fermi level at the valence-band top, the formation energy is 3.31 eV at a charge of 0. By these runs that charge is never stable."]}, "run_times": {"this_property": ["Our DFT code, r²SCAN single point (10 atoms, 98 k-points): 7 s on 4 vCPUs (AMD EPYC).", "Our DFT code, HSE06 single point with band energies (10 atoms, 98 k-points, bands at 1 k-point): 37 s on 16 vCPUs (AMD EPYC).", "Our DFT code, r²SCAN single point with band energies (10 atoms, 192 k-points, bands at 4 k-points): 7 s on 4 vCPUs (AMD EPYC).", "Our DFT code, r²SCAN DFPT Γ-point phonons, permittivity and Born charges with their ground state (10 atoms, 98 k-points, further k-points of its own for the field's response): 21 s on 16 vCPUs (AMD EPYC).", "pydefect, finite-size charge corrections, 17 runs: 2 to 3 s each on 4 vCPUs (AMD EPYC), summing to 35 s.", "Its runs, timed or not, include those on the perfect crystal, and any on an element, but not those behind its hull of competing phases."]}}